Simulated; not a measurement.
{"formula": "C2H7NO3S", "space_group": "P2_1/c", "property": "effective masses", "method": {"name": "r²SCAN+rVV10 without spin–orbit coupling or phonons, as the bare bands' conductivity masses, averaged over each edge's carriers at 300 K", "program": "The DFT code and BoltzTraP2 26.3.1"}, "notes": ["A carrier's mass is the harmonic mean over directions.", "The distance to the next band is the least at one k-point, among the states within 0.1 eV of the edge.", "Coordinates of k are in the reciprocal axes of the conventional cell.", "The remaining notes are on the crystal's structure and ground state.", "In a crystal of molecules, the gap in r²SCAN+rVV10 was typically 35 to 45% narrower than by G₀W₀ in our tests."], "caution": "Some of these results are doubtful; see the notes after them.", "structure": {"cell": {"a": 5.285, "b": 11.626, "c": 7.438, "beta": 93.74}, "sites": [["C", "4e", 0.1628, 0.0541, 0.3103], ["C", "4e", 0.2959, 0.5614, 0.8246], ["H", "4e", 0.0391, 0.5455, 0.2299], ["H", "4e", 0.0372, 0.6417, 0.6425], ["H", "4e", 0.1838, 0.101, 0.4377], ["H", "4e", 0.2399, 0.6083, 0.9426], ["H", "4e", 0.3071, 0.7162, 0.6912], ["H", "4e", 0.3042, 0.6017, 0.5526], ["H", "4e", 0.5015, 0.5516, 0.8342], ["O", "4e", 0.1504, 0.2477, 0.6441], ["O", "4e", 0.2697, 0.0827, 0.9762], ["O", "4e", 0.4365, 0.6596, 0.2903], ["N", "4e", 0.2309, 0.6352, 0.6656], ["S", "4e", 0.2946, 0.1455, 0.1477]], "relaxed_in": "r²SCAN+rVV10", "starting_structure": "a measured one from the Crystallography Open Database"}, "values": {"electron_mass_mₑ": 1.2, "electron_masses_by_direction_mₑ": {"along [10−1]": 0.82, "at 19° from [101]": 1.4, "along b": 1.7}, "electron_density_of_states_mass_mₑ": 1.2, "effective_density_of_conduction_states_at_300_K_per_cm3": 3.4e+19, "conduction_bottom_at": "Γ", "distance_to_the_next_conduction_band_eV": 0.18, "hole_mass_mₑ": 17, "hole_masses_by_direction_mₑ": {"at 10° from [101]": 8.2, "along b": 30, "at 9° from [10−1]": 44}, "hole_density_of_states_mass_mₑ": 20, "effective_density_of_valence_states_at_300_K_per_cm3": 2.2e+21, "valence_top_at": "near k = (0.27, 0, 0.25)", "distance_to_the_next_valence_band_eV": 0.0}, "ground_state": {"method": "r²SCAN+rVV10", "program": "dft", "energy_above_hull_meV_per_atom": 105, "magnetic_order": "none"}, "notes_on_the_results": {"notes": ["The interpolation failed our checks on a uniform k-mesh of 120 points, so these masses are from one of 324, with any finer points near the band edges.", "The remaining notes are on the crystal's structure and ground state.", "Its volume ends 6% smaller and its cell's c ends 6% shorter than in the measured structure from which it began. The calculation leaves out thermal and zero-point expansion."], "on_the_method": {"known_error": "We have no test on crystals of molecules or on bands as narrow as its holes', whose masses depend strongly on the functional, and whose real carriers often hop as small polarons."}}, "run_times": {"this_property": ["r²SCAN+rVV10 single point with band energies, 14 runs (56 atoms, 24 k-points): from 11 s (bands at 1 k-point) to 73 s (bands at 320 k-points) on 16 vCPUs, summing to 7.8 min.", "BoltzTraP2, band interpolation and Boltzmann transport (56 atoms, 6 bands, 602 irreducible k-points): 23 s on 4 vCPUs (Intel Xeon).", "BoltzTraP2, band interpolation and Boltzmann transport (56 atoms, 6 bands, 1,763 irreducible k-points): 66 s on 32 vCPUs (AMD EPYC).", "Together these used 2.7 vCPU-hours."]}}